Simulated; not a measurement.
{"material": "AlAs/Si₀.₁₂₅Ge₀.₈₇₅ on GaAs(110)", "family": "junctions between semiconductors of different families", "design": {"substrate": "GaAs", "face": "110", "first": "AlAs", "second": "Si0.125Ge0.875"}, "junction": "AlAs/Si₀.₁₂₅Ge₀.₈₇₅ on GaAs(110)", "substrate": "GaAs", "face": "110", "method": "VASP. Each layer is strained to the substrate's lattice and relaxed in r²SCAN+rVV10. Its band edges are HSE06's, plus the shift that spin–orbit coupling gives the valence edge in r²SCAN. A superlattice of the two, relaxed in r²SCAN, lines them up. An alloy's conduction edge is the centre of its lowest unfolded valley. Its valence edge comes from the centre of its cell's three top levels, split again by the standard three-band formula, with its parents' calculated splitting under this strain and the cell's own strength of spin–orbit coupling.", "check_against_measurements": {"summary": "Against 14 measured junctions between families, the barrier for holes missed by 0.38 eV on average and by up to 0.75. Ten have germanium or its tin alloy as one side, six of them from one laboratory, and all ten steps came out too large in size. Only two join a III–V to a II–VI, and both came out about 0.2 eV too small. The other two, with silicon and copper chloride, came out 0.6 eV too small, and silicon-rich layers were left out of these rules after that was seen. Ten were measured on (001), where the offset depends on the interface's make-up, and all were calculated on (110). Barriers for electrons missed by 0.34 on average, their changes were no better than predicting none, and the gaps weren't scored.", "properties": {"barrier for holes": {"bar": "missed, with values 0.38 eV off on average against a bar of 0.34, though its error in a change is 0.17 where predicting no change has 0.49", "least_change_taken_as_resolved": "0.65 eV"}}, "failed": {"barrier for electrons": "an error in a change of 0.34 eV, against a bar of 0.17 and 0.33 for predicting no change"}}, "limits": "The atoms are at rest and the interfaces abrupt. Each layer is taken as coherent and uniform, whether or not it could be grown so. This method's gaps are mostly too small, by up to about 0.3 eV in cubic III–V compounds, 0.5 in cubic II–VI ones and 0.9 in ZnO, so it can close a narrow gap that is really open. Real interfaces between families mix and dope each other, which is left out. Against the centre of the top levels in cells of 256 atoms, in r²SCAN without spin–orbit coupling, an alloy's valence edge was mostly within 0.04 eV, but up to 0.12 too low in alloys of very unlike anions, whose highest, partly localised level lay up to 0.18 above it. The small cell also mixes the valleys, so the conduction edge can lie 0.3 eV above the cell's lowest level, and is then uncertain by about 0.1.", "definition": "A barrier is the step in energy that a carrier meets in passing from the first layer into the second, as the mean of the superlattice's two interfaces. For electrons it is the second layer's conduction edge less the first's, and for holes the first layer's valence edge less the second's.", "barriers_eV": {"HSE06": {"electrons": -0.022, "holes": -1.207}, "HSE06 with spin–orbit coupling": {"electrons": -0.022, "holes": -1.183}}, "alignment_as_calculated": "of type I, with both carriers in the second layer, though its smaller barrier is near enough to zero for the method's error to change the type", "first_layer": {"material": "AlAs", "cell": "four atoms", "unstrained_a_by_Vegards_law_A": 5.665, "mean_strain_in_plane_percent": -0.25, "strain_along_growth_axis_percent": 0.19, "mean_tensile_stress_in_plane_GPa": -0.4, "mean_bond_lengths_A": {"Al–As": 2.451}, "band_gap_eV": {"HSE06": 2.063, "HSE06 with spin–orbit coupling": 1.969}, "HSE06_valleys_above_conduction_edge_eV": {"X": [0.01, 0.01, -0.0], "Δ": [0.16, 0.16, 0.15], "L": [0.86, 0.86, 0.82, 0.82], "Γ": [0.85]}, "r2SCAN_splitting_of_top_two_valence_bands_eV": 0.02, "structure_before_relaxing": {"cell_A": [[3.996, 0.0, 0.0], [0.0, 5.651, 0.0], [0.0, 0.0, 4.012]], "symbols": ["Al", "As", "Al", "As"], "positions_A": [[0.0, 0.0, 1.003], [0.0, 1.413, 3.009], [1.998, 2.826, 3.009], [1.998, 4.238, 1.003]]}, "structure_after_relaxing": {"cell_A": [[3.996, 0.0, 0.0], [0.0, 5.651, 0.0], [0.0, 0.0, 4.013]], "symbols": ["Al", "As", "Al", "As"], "positions_A": [[-0.0, 0.001, 1.003], [0.0, 1.411, 3.01], [1.998, 2.827, 3.01], [1.998, 4.237, 1.003]]}}, "second_layer": {"material": "Si0.125Ge0.875", "cell": "one special quasirandom structure of 32 atoms", "unstrained_a_by_Vegards_law_A": 5.623, "mean_strain_in_plane_percent": 0.5, "strain_along_growth_axis_percent": -0.26, "mean_tensile_stress_in_plane_GPa": 1.0, "mean_bond_lengths_A": {"Ge–Ge": 2.451, "Si–Ge": 2.413, "Si–Si": 2.372}, "band_gap_eV": {"HSE06": 0.834, "HSE06 with spin–orbit coupling": 0.764}, "HSE06_valleys_above_conduction_edge_eV": {"L": [0.02, 0.0, 0.09, 0.09], "Δ": [0.17, 0.16, 0.19], "X": [0.32, 0.29, 0.28], "Γ": [0.3]}, "splitting_of_top_two_valence_bands_from_its_parents_under_this_strain_eV": 0.042, "small_cells_own_highest_level_above_the_valence_edge_eV": 0.005, "structure_before_relaxing": {"cell_A": [[7.992, 0.0, 0.0], [0.0, 11.302, 0.0], [0.0, 0.0, 7.928]], "symbols": ["Si", "Si", "Ge", "Ge", "Ge", "Ge", "Ge", "Si", "Ge", "Ge", "Ge", "Ge", "Ge", "Ge", "Ge", "Si", "Ge", "Ge", "Ge", "Ge", "Ge", "Ge", "Ge", "Ge", "Ge", "Ge", "Ge", "Ge", "Ge", "Ge", "Ge", "Ge"], "positions_A": [[0.0, 0.0, 0.991], [0.0, 1.413, 2.973], [1.998, 2.826, 2.973], [1.998, 4.238, 0.991], [0.0, 0.0, 4.955], [0.0, 1.413, 6.937], [1.998, 2.826, 6.937], [1.998, 4.238, 4.955], [0.0, 5.651, 0.991], [0.0, 7.064, 2.973], [1.998, 8.476, 2.973], [1.998, 9.889, 0.991], [0.0, 5.651, 4.955], [0.0, 7.064, 6.937], [1.998, 8.476, 6.937], [1.998, 9.889, 4.955], [3.996, 0.0, 0.991], [3.996, 1.413, 2.973], [5.994, 2.826, 2.973], [5.994, 4.238, 0.991], [3.996, 0.0, 4.955], [3.996, 1.413, 6.937], [5.994, 2.826, 6.937], [5.994, 4.238, 4.955], [3.996, 5.651, 0.991], [3.996, 7.064, 2.973], [5.994, 8.476, 2.973], [5.994, 9.889, 0.991], [3.996, 5.651, 4.955], [3.996, 7.064, 6.937], [5.994, 8.476, 6.937], [5.994, 9.889, 4.955]]}, "structure_after_relaxing": {"cell_A": [[7.992, 0.0, 0.0], [0.0, 11.302, 0.0], [0.0, 0.0, 7.932]], "symbols": ["Si", "Si", "Ge", "Ge", "Ge", "Ge", "Ge", "Si", "Ge", "Ge", "Ge", "Ge", "Ge", "Ge", "Ge", "Si", "Ge", "Ge", "Ge", "Ge", "Ge", "Ge", "Ge", "Ge", "Ge", "Ge", "Ge", "Ge", "Ge", "Ge", "Ge", "Ge"], "positions_A": [[0.005, 0.027, 1.018], [0.009, 1.393, 2.957], [1.965, 2.816, 2.997], [1.994, 4.235, 0.996], [0.028, -0.003, 4.93], [0.009, 1.392, 6.958], [1.992, 2.84, 6.916], [1.99, 4.227, 4.952], [0.005, 5.655, 0.992], [0.009, 7.067, 2.983], [1.994, 8.504, 2.998], [1.966, 9.922, 0.996], [0.029, 5.625, 4.957], [0.01, 7.067, 6.932], [1.99, 8.51, 6.918], [1.993, 9.898, 4.954], [3.991, 0.004, 0.992], [3.987, 1.416, 2.982], [6.025, 2.786, 2.975], [5.998, 4.234, 0.996], [3.968, -0.025, 4.957], [3.986, 1.416, 6.932], [5.999, 2.809, 6.939], [6.003, 4.227, 4.953], [3.991, 5.649, 0.995], [3.987, 7.072, 2.979], [5.998, 8.474, 2.975], [6.025, 9.921, 0.996], [3.968, 5.619, 4.953], [3.987, 7.073, 6.936], [6.003, 8.48, 6.941], [5.998, 9.898, 4.954]]}}, "superlattice_before_relaxing": {"cell_A": [[7.992, 0.0, 0.0], [0.0, 11.302, 0.0], [0.0, 0.0, 31.917]], "symbols": ["Al", "As", "Al", "As", "Al", "As", "Al", "As", "Al", "As", "Al", "As", "Al", "As", "Al", "As", "Al", "As", "Al", "As", "Al", "As", "Al", "As", "Al", "As", "Al", "As", "Al", "As", "Al", "As", "Al", "As", "Al", "As", "Al", "As", "Al", "As", "Al", "As", "Al", "As", "Al", "As", "Al", "As", "Al", "As", "Al", "As", "Al", "As", "Al", "As", "Al", "As", "Al", "As", "Al", "As", "Al", "As", "Si", "Si", "Ge", "Ge", "Ge", "Ge", "Ge", "Si", "Ge", "Ge", "Ge", "Ge", "Ge", "Ge", "Ge", "Si", "Ge", "Ge", "Ge", "Ge", "Ge", "Ge", "Ge", "Ge", "Ge", "Ge", "Ge", "Ge", "Ge", "Ge", "Ge", "Ge", "Si", "Si", "Ge", "Ge", "Ge", "Ge", "Ge", "Si", "Ge", "Ge", "Ge", "Ge", "Ge", "Ge", "Ge", "Si", "Ge", "Ge", "Ge", "Ge", "Ge", "Ge", "Ge", "Ge", "Ge", "Ge", "Ge", "Ge", "Ge", "Ge", "Ge", "Ge"], "positions_A": [[0.0, 0.001, 1.003], [0.0, 1.411, 3.01], [1.998, 2.827, 3.01], [1.998, 4.237, 1.003], [0.0, 0.001, 5.017], [0.0, 1.411, 7.023], [1.998, 2.827, 7.023], [1.998, 4.237, 5.017], [0.0, 0.001, 9.03], [0.0, 1.411, 11.037], [1.998, 2.827, 11.037], [1.998, 4.237, 9.03], [0.0, 0.001, 13.044], [0.0, 1.411, 15.05], [1.998, 2.827, 15.05], [1.998, 4.237, 13.044], [0.0, 5.652, 1.003], [0.0, 7.062, 3.01], [1.998, 8.478, 3.01], [1.998, 9.888, 1.003], [0.0, 5.652, 5.017], [0.0, 7.062, 7.023], [1.998, 8.478, 7.023], [1.998, 9.888, 5.017], [0.0, 5.652, 9.03], [0.0, 7.062, 11.037], [1.998, 8.478, 11.037], [1.998, 9.888, 9.03], [0.0, 5.652, 13.044], [0.0, 7.062, 15.05], [1.998, 8.478, 15.05], [1.998, 9.888, 13.044], [3.996, 0.001, 1.003], [3.996, 1.411, 3.01], [5.994, 2.827, 3.01], [5.994, 4.237, 1.003], [3.996, 0.001, 5.017], [3.996, 1.411, 7.023], [5.994, 2.827, 7.023], [5.994, 4.237, 5.017], [3.996, 0.001, 9.03], [3.996, 1.411, 11.037], [5.994, 2.827, 11.037], [5.994, 4.237, 9.03], [3.996, 0.001, 13.044], [3.996, 1.411, 15.05], [5.994, 2.827, 15.05], [5.994, 4.237, 13.044], [3.996, 5.652, 1.003], [3.996, 7.062, 3.01], [5.994, 8.478, 3.01], [5.994, 9.888, 1.003], [3.996, 5.652, 5.017], [3.996, 7.062, 7.023], [5.994, 8.478, 7.023], [5.994, 9.888, 5.017], [3.996, 5.652, 9.03], [3.996, 7.062, 11.037], [5.994, 8.478, 11.037], [5.994, 9.888, 9.03], [3.996, 5.652, 13.044], [3.996, 7.062, 15.05], [5.994, 8.478, 15.05], [5.994, 9.888, 13.044], [0.005, 0.027, 17.071], [0.009, 1.393, 19.01], [1.965, 2.816, 19.05], [1.994, 4.235, 17.049], [0.028, 11.299, 20.983], [0.009, 1.392, 23.012], [1.992, 2.84, 22.97], [1.99, 4.227, 21.005], [0.005, 5.655, 17.045], [0.009, 7.067, 19.037], [1.994, 8.504, 19.051], [1.966, 9.922, 17.05], [0.029, 5.625, 21.011], [0.01, 7.067, 22.985], [1.99, 8.51, 22.972], [1.993, 9.898, 21.007], [3.991, 0.004, 17.046], [3.987, 1.416, 19.036], [6.025, 2.786, 19.028], [5.998, 4.234, 17.049], [3.968, 11.277, 21.01], [3.986, 1.416, 22.986], [5.999, 2.809, 22.993], [6.003, 4.227, 21.006], [3.991, 5.649, 17.049], [3.987, 7.072, 19.032], [5.998, 8.474, 19.029], [6.025, 9.921, 17.05], [3.968, 5.619, 21.006], [3.987, 7.073, 22.989], [6.003, 8.48, 22.994], [5.998, 9.898, 21.008], [0.005, 0.027, 25.003], [0.009, 1.393, 26.942], [1.965, 2.816, 26.982], [1.994, 4.235, 24.981], [0.028, 11.299, 28.915], [0.009, 1.392, 30.944], [1.992, 2.84, 30.902], [1.99, 4.227, 28.937], [0.005, 5.655, 24.977], [0.009, 7.067, 26.968], [1.994, 8.504, 26.983], [1.966, 9.922, 24.982], [0.029, 5.625, 28.942], [0.01, 7.067, 30.917], [1.99, 8.51, 30.903], [1.993, 9.898, 28.939], [3.991, 0.004, 24.977], [3.987, 1.416, 26.967], [6.025, 2.786, 26.96], [5.998, 4.234, 24.981], [3.968, 11.277, 28.942], [3.986, 1.416, 30.917], [5.999, 2.809, 30.924], [6.003, 4.227, 28.938], [3.991, 5.649, 24.98], [3.987, 7.072, 26.964], [5.998, 8.474, 26.96], [6.025, 9.921, 24.982], [3.968, 5.619, 28.938], [3.987, 7.073, 30.921], [6.003, 8.48, 30.926], [5.998, 9.898, 28.939]]}, "superlattice_after_relaxing": {"cell_A": [[7.992, 0.0, 0.0], [0.0, 11.302, 0.0], [0.0, 0.0, 31.917]], "symbols": ["Al", "As", "Al", "As", "Al", "As", "Al", "As", "Al", "As", "Al", "As", "Al", "As", "Al", "As", "Al", "As", "Al", "As", "Al", "As", "Al", "As", "Al", "As", "Al", "As", "Al", "As", "Al", "As", "Al", "As", "Al", "As", "Al", "As", "Al", "As", "Al", "As", "Al", "As", "Al", "As", "Al", "As", "Al", "As", "Al", "As", "Al", "As", "Al", "As", "Al", "As", "Al", "As", "Al", "As", "Al", "As", "Si", "Si", "Ge", "Ge", "Ge", "Ge", "Ge", "Si", "Ge", "Ge", "Ge", "Ge", "Ge", "Ge", "Ge", "Si", "Ge", "Ge", "Ge", "Ge", "Ge", "Ge", "Ge", "Ge", "Ge", "Ge", "Ge", "Ge", "Ge", "Ge", "Ge", "Ge", "Si", "Si", "Ge", "Ge", "Ge", "Ge", "Ge", "Si", "Ge", "Ge", "Ge", "Ge", "Ge", "Ge", "Ge", "Si", "Ge", "Ge", "Ge", "Ge", "Ge", "Ge", "Ge", "Ge", "Ge", "Ge", "Ge", "Ge", "Ge", "Ge", "Ge", "Ge"], "positions_A": [[0.003, -0.04, 0.999], [-0.002, 1.329, 3.036], [1.998, 2.737, 3.016], [1.998, 4.185, 1.027], [-0.0, -0.075, 5.037], [-0.0, 1.336, 7.04], [1.997, 2.751, 7.021], [1.997, 4.16, 5.015], [-0.0, -0.073, 9.044], [-0.0, 1.336, 11.055], [1.998, 2.751, 11.023], [1.997, 4.162, 9.022], [-0.001, -0.091, 13.054], [-0.001, 1.336, 15.071], [1.996, 2.779, 15.05], [1.997, 4.156, 13.022], [0.003, 5.613, 1.016], [-0.002, 6.982, 3.047], [1.998, 8.388, 3.017], [1.999, 9.832, 1.026], [-0.0, 5.574, 5.04], [0.0, 6.988, 7.037], [1.997, 8.403, 7.021], [1.997, 9.812, 5.015], [-0.0, 5.576, 9.034], [0.0, 6.987, 11.036], [1.998, 8.4, 11.02], [1.997, 9.814, 9.023], [-0.0, 5.566, 13.033], [-0.001, 7.013, 15.016], [1.99, 8.45, 15.059], [1.999, 9.806, 13.017], [3.993, -0.038, 1.014], [3.997, 1.33, 3.046], [5.993, 2.742, 3.019], [5.993, 4.185, 1.027], [3.996, -0.076, 5.04], [3.995, 1.337, 7.037], [5.994, 2.75, 7.023], [5.994, 4.16, 5.02], [3.995, -0.074, 9.035], [3.995, 1.338, 11.036], [5.993, 2.75, 11.021], [5.994, 4.162, 9.022], [3.996, -0.086, 13.03], [3.997, 1.36, 15.014], [5.996, 2.784, 15.046], [5.994, 4.157, 13.016], [3.993, 5.617, 1.009], [3.997, 6.981, 3.044], [5.994, 8.393, 3.021], [5.993, 9.833, 1.026], [3.996, 5.574, 5.039], [3.995, 6.988, 7.038], [5.994, 8.402, 7.023], [5.994, 9.813, 5.019], [3.995, 5.576, 9.037], [3.995, 6.985, 11.042], [5.993, 8.399, 11.018], [5.994, 9.814, 9.022], [3.996, 5.571, 13.047], [3.997, 7.026, 15.036], [6.002, 8.455, 15.055], [5.992, 9.806, 13.012], [0.004, 0.061, 17.107], [0.011, 1.486, 19.001], [1.964, 2.911, 19.059], [1.994, 4.255, 17.013], [0.028, 11.379, 20.969], [0.01, 1.473, 22.998], [1.992, 2.922, 22.976], [1.99, 4.309, 21.014], [0.004, 5.673, 17.082], [0.01, 7.162, 19.023], [1.993, 8.6, 19.058], [1.953, 9.951, 17.016], [0.029, 5.706, 20.996], [0.01, 7.147, 22.975], [1.99, 8.591, 22.977], [1.993, 9.98, 21.015], [3.992, 0.019, 17.082], [3.986, 1.511, 19.02], [6.028, 2.878, 19.029], [5.999, 4.26, 17.01], [3.968, 11.358, 20.994], [3.986, 1.497, 22.975], [6.0, 2.891, 22.997], [6.003, 4.307, 21.01], [3.992, 5.665, 17.093], [3.985, 7.168, 19.021], [5.998, 8.567, 19.027], [6.038, 9.956, 17.012], [3.969, 5.7, 20.992], [3.987, 7.154, 22.978], [6.003, 8.561, 22.998], [5.999, 9.978, 21.011], [0.006, 0.109, 24.987], [0.009, 1.474, 26.92], [1.965, 2.896, 26.99], [1.994, 4.316, 24.988], [0.029, 11.396, 28.891], [0.013, 1.436, 30.941], [1.997, 2.869, 30.855], [1.991, 4.325, 28.938], [0.006, 5.738, 24.97], [0.009, 7.15, 26.962], [1.994, 8.586, 26.992], [1.966, 10.004, 24.987], [0.029, 5.721, 28.941], [0.013, 7.088, 30.966], [1.996, 8.521, 30.85], [1.993, 9.995, 28.943], [3.991, 0.086, 24.969], [3.988, 1.497, 26.96], [6.027, 2.868, 26.97], [5.999, 4.315, 24.987], [3.967, 11.374, 28.941], [3.982, 1.439, 30.966], [5.994, 2.832, 30.878], [6.002, 4.325, 28.943], [3.991, 5.731, 24.972], [3.988, 7.157, 26.952], [5.999, 8.558, 26.972], [6.027, 10.003, 24.988], [3.967, 5.712, 28.923], [3.983, 7.087, 30.951], [5.996, 8.485, 30.874], [5.999, 9.995, 28.95]]}, "run_times": ["r²SCAN+rVV10 relaxation of a strained layer in VASP, 2 runs (4 to 32 atoms): 49 to 2,662 s each on 16 vCPUs (AMD EPYC, Intel Xeon).", "r²SCAN and HSE06 levels of a strained layer in VASP, 2 runs (4 to 32 atoms): 58 to 2,656 s each on 16 vCPUs (AMD EPYC).", "r²SCAN levels of a strained layer, without and with spin–orbit coupling, in VASP, 2 runs (4 to 32 atoms): 23 to 1,233 s each on 16 vCPUs (AMD EPYC).", "r²SCAN relaxation of the superlattice in VASP (128 atoms): 1,167 s on 60 vCPUs (AMD EPYC)."]}